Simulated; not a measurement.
{"formula": "ScNb2Co9", "space_group": "R-3m", "property": "plasma frequency and Fermi velocity", "method": {"name": "r²SCAN", "program": "The DFT code and BoltzTraP2 26.3.1", "known_error": "In our tests on 28 metals, its plasma frequencies missed the measured ones by 13% in the median and were mostly too high, most of all in the magnets Fe and FeSn, at 1.7 and 2.6 times the measured."}, "notes": ["BoltzTraP2 interpolated the bands from 1030 irreducible k-points. The sums over the Fermi surface are at 300 K, without spin–orbit coupling. The plasma frequency is Drude's, unscreened. All electrons are taken to have one mean free path λ, which isn't calculated. Correlations that make electrons heavier are left out.", "These are the figures of the magnetic order that is given, and can change much with that order.", "The remaining notes are on the crystal's structure and ground state.", "r²SCAN puts the magnetic metals Cr, Fe and Co too low in energy beside many of their compounds, so one that has been made can seem unstable, most of all where that element is among its competing phases.", "r²SCAN can give a metal moments that are too large, or that the real one lacks, and can choose the wrong order."], "values": {"plasma_frequency_eV": 2.64, "rms_fermi_velocity_1e5_m_per_s": 1.84, "resistivity_times_mean_free_path_1e-16_ohm_m2": 15.4, "lowest_plasma_frequency_eV": 2.36, "highest_plasma_frequency_eV": 2.77, "resistivity_times_mean_free_path_along_best_axis_1e-16_ohm_m2": 14.0, "resistivity_times_mean_free_path_along_worst_axis_1e-16_ohm_m2": 19.1, "spin_polarisation_of_current_percent": 33}, "structure": {"cell": {"a": 4.764, "c": 23.566}, "sites": [["Sc", "3a", 0, 0, 0], ["Nb", "6c", 0, 0, 0.1436], ["Co", "3b", 0, 0, 0.5], ["Co", "6c", 0, 0, 0.3334], ["Co", "18h", 0.1659, 0.8341, 0.2491]], "relaxed_in": "r²SCAN", "starting_structure": "a calculated one from the Alexandria database"}, "ground_state": {"method": "r²SCAN", "program": "dft", "energy_above_hull_meV_per_atom": 37, "magnetic_order": "ferromagnetic"}, "notes_on_the_results": {"notes": ["The plasma frequency is 2.77 eV in the ab plane and 2.36 along c, with a root mean square of 2.64.", "The resistivity times λ is 14.0 × 10⁻¹⁶ Ω m² in the ab plane and 19.1 along c, with a harmonic mean of 15.4.", "The mean plasma frequency is 2.15 eV for the majority spin and 1.53 eV for the minority spin, which add in squares. In these sums the two spins have 0.30 and 0.71 states per eV and atom, with root-mean-square velocities of 2.75 and 1.27 × 10⁵ m/s. With one relaxation time, the current's spin polarisation is 33%, in favour of the majority spin."]}, "run_times": {"this_property": ["r²SCAN single point with band energies, 10 runs (12 atoms, 784 k-points, spin-polarised): from 39 s (bands at 58 k-points) to 1.9 min (bands at 320 k-points) on 16 vCPUs, summing to 11 min.", "BoltzTraP2, band interpolation and Boltzmann transport, 4 runs (12 atoms, 22 bands): from 7 s (58 irreducible k-points) to 12 s (1,030 irreducible k-points) on 4 vCPUs (Intel Xeon), summing to 34 s.", "Together these used 3.0 vCPU-hours."]}}